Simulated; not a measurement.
{"formula": "C10H28Cl4P4Si", "space_group": "P-1", "property": "spin–orbit splittings at the band edges", "method": {"name": "r²SCAN with spin–orbit coupling", "program": "dft", "known_error": "In our tests on 11 semiconductors with no atom heavier than tellurium, r²SCAN's split-off energies were typically 5% under the measured ones (in Carrier and Wei, arXiv:cond-mat/0403409), while its gaps are usually too narrow, and its spin splittings have had only one test against measurement (Sakano et al., arXiv:1205.3005)."}, "notes": ["The bands, and so the gap, were made self-consistent with spin–orbit coupling, with no atom moved.", "The crystal has an inversion, which with time reversal keeps every level twofold, so no band's spins are split.", "Coordinates of k are in the reciprocal axes of the conventional cell.", "The remaining notes are on the crystal's structure and ground state.", "In a crystal of molecules, the gap in r²SCAN+rVV10 was typically 35 to 45% narrower than by G₀W₀ in our tests."], "values": {"r²SCAN_gap_without_the_coupling_eV": 3.79, "r²SCAN_gap_with_the_coupling_eV": 3.79, "valence_top_at": "Γ", "conduction_bottom_at": "near k = (0.2, −0.44, 0.24)", "valence_spin_splitting_meV": 0, "valence_spin_splitting_coefficient_α_eV_Å": 0, "conduction_spin_splitting_meV": 0, "conduction_spin_splitting_coefficient_α_eV_Å": 0}, "structure": {"cell": {"a": 6.585, "b": 8.539, "c": 8.982, "alpha": 89.91, "beta": 89.89, "gamma": 92.82}, "sites": [["Si", "1a", 0, 0, 0], ["C", "2i", -0.0193, 0.3613, 0.1754], ["C", "2i", 0.1863, 0.3405, 0.5517], ["C", "2i", 0.2753, 0.1573, 0.3009], ["C", "2i", 0.3536, 0.315, 0.0209], ["C", "2i", 0.4289, 0.7799, 0.4784], ["P", "2i", 0.1568, 0.2126, 0.1282], ["P", "2i", 0.3872, 0.3253, 0.411], ["H", "2i", 0.0462, 0.3771, 0.5006], ["H", "2i", 0.099, 0.6047, 0.9248], ["H", "2i", 0.0659, 0.463, 0.2215], ["H", "2i", 0.1308, 0.685, 0.7442], ["H", "2i", 0.1553, 0.2295, 0.6101], ["H", "2i", 0.1658, 0.0848, 0.366], ["H", "2i", 0.2367, 0.4295, 0.6326], ["H", "2i", 0.293, 0.3453, 0.9123], ["H", "2i", 0.3113, 0.825, 0.5503], ["H", "2i", 0.3572, 0.6979, 0.3991], ["H", "2i", 0.3977, 0.0826, 0.2682], ["H", "2i", 0.4032, 0.4207, 0.0816], ["H", "2i", 0.4813, 0.2401, 0.0047], ["H", "2i", 0.4973, 0.1231, 0.5837], ["Cl", "2i", 0.1489, 0.8247, 0.1426], ["Cl", "2i", 0.2549, 0.9942, 0.8356]], "relaxed_in": "r²SCAN+rVV10", "starting_structure": "a calculated one from the Materials Project"}, "ground_state": {"method": "r²SCAN+rVV10", "program": "dft", "energy_above_hull_meV_per_atom": 34, "magnetic_order": "none"}, "notes_on_the_results": {"notes": ["Without the coupling, neither edge is a threefold level that lies clear of the other bands, so no split-off energy is given."]}, "run_times": {"this_property": ["r²SCAN single point, 2 runs (47 atoms): 10 s (24 k-points) and 11 s (90 k-points) on 16 vCPUs.", "r²SCAN single point with band energies, 3 runs (47 atoms, 24 k-points): from 18 s (bands at 30 k-points) to 24 s (bands at 85 k-points) on 16 vCPUs (Intel Xeon), summing to 62 s.", "r²SCAN+SOC single point with band energies (47 atoms, 24 k-points, with a search for the band edges over many further k-points): 16 s on 16 vCPUs (AMD EPYC).", "Together these used 26 vCPU-minutes."]}}